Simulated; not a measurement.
{"formula": "BaCoRhGe2", "space_group": "I-4m2", "property": "plasma frequency and Fermi velocity", "method": {"name": "r²SCAN", "program": "The DFT code and BoltzTraP2 26.3.1", "known_error": "In our tests on 28 metals, its plasma frequencies missed the measured ones by 13% in the median and were mostly too high, most of all in the magnets Fe and FeSn, at 1.7 and 2.6 times the measured."}, "notes": ["BoltzTraP2 interpolated the bands from 300 irreducible k-points. The sums over the Fermi surface are at 300 K, without spin–orbit coupling, averaged over magnetic domains. The plasma frequency is Drude's, unscreened. All electrons are taken to have one mean free path λ, which isn't calculated. Correlations that make electrons heavier are left out.", "These are the figures of the magnetic order that is given, and can change much with that order.", "The remaining notes are on the crystal's structure and ground state.", "r²SCAN puts the magnetic metals Cr, Fe and Co too low in energy beside many of their compounds, so one that has been made can seem unstable, most of all where that element is among its competing phases."], "caution": "The crystal's structure or ground state is in some doubt; see the notes after the results.", "structure": {"cell": {"a": 4.089, "c": 12.309}, "sites": [["Ba", "2a", 0, 0, 0], ["Co", "2c", 0, 0.5, 0.25], ["Rh", "2d", 0, 0.5, 0.75], ["Ge", "4e", 0, 0, 0.3484]], "relaxed_in": "r²SCAN", "starting_structure": "a calculated one from the Open Quantum Materials Database"}, "values": {"plasma_frequency_eV": 2.67, "rms_fermi_velocity_1e5_m_per_s": 4.75, "resistivity_times_mean_free_path_1e-16_ohm_m2": 34.1, "lowest_plasma_frequency_eV": 2.41, "highest_plasma_frequency_eV": 3.13, "resistivity_times_mean_free_path_along_best_axis_1e-16_ohm_m2": 28.6, "resistivity_times_mean_free_path_along_worst_axis_1e-16_ohm_m2": 37.7}, "ground_state": {"method": "r²SCAN", "program": "dft", "energy_above_hull_meV_per_atom": 56, "magnetic_order": "antiferromagnetic", "kind_of_order_is_decided_in_this_method": false}, "notes_on_the_results": {"notes": ["The plasma frequency is 2.41 eV in the ab plane and 3.13 along c, with a root mean square of 2.67. On their own k-mesh, these sums have 0.25 states per eV and atom at the Fermi level.", "The resistivity times λ is 37.7 × 10⁻¹⁶ Ω m² in the ab plane and 28.6 along c, with a harmonic mean of 34.1.", "The remaining notes are on the crystal's structure and ground state.", "The magnetic order is undecided, since the lowest states are too close to rank with confidence. Only some starts reach its moments, and DFT often gives such a metal moments that the real one lacks, so this one's may not be real."]}, "run_times": {"this_property": ["r²SCAN single point with band energies, 3 runs (10 atoms, 576 k-points, spin-polarised): from 61 s (bands at 111 k-points) to 1.7 min (bands at 300 k-points) on 16 vCPUs (AMD EPYC), summing to 4.1 min.", "BoltzTraP2, band interpolation and Boltzmann transport, 2 runs (10 atoms, 12 bands): 4 s (111 irreducible k-points) and 5 s (300 irreducible k-points) on 4 vCPUs (Intel Xeon).", "Together these used 67 vCPU-minutes."]}}